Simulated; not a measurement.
{"formula": "YPd3S4", "space_group": "Pm-3n", "property": "vacancy", "of": {"defect": "S vacancy", "charge": 0}, "method": {"name": "r²SCAN supercell, relaxed in a fixed cell", "program": "dft", "known_error": "In 25 pure metals the vacancy's energy was 0.3 eV from the measured one on average and up to 1.1 eV off; no alloy or metallic compound was checked, and of magnetic compounds only two oxides, whose O vacancies were 0.3 and 0.9 eV too high."}, "notes": ["It is in a supercell of 48 atoms that repeats every 9.4 Å.", "In the compound the chemical potential of S is at most its element's, and wherever it is lower, the vacancy costs less by as much."], "caution": "Some of these results are doubtful; see the notes after them.", "values": {"formation_energy_with_its_atom_put_in_its_element_eV": 2.2, "the_same_with_no_atom_moved_eV": 2.86, "element_as": "orthorhombic S₈ (space group Fddd)", "change_of_net_moment_muB": 0.0}, "structure": {"cell": {"a": 6.672}, "sites": [["Y", "2a", 0, 0, 0], ["Pd", "6c", 0.25, 0, 0.5], ["S", "8e", 0.25, 0.25, 0.25]], "relaxed_in": "r²SCAN", "starting_structure": "a calculated one from the Materials Project"}, "ground_state": {"method": "r²SCAN", "program": "dft", "energy_above_hull_meV_per_atom": 4, "magnetic_order": "none"}, "notes_on_the_results": {"notes": ["The energy with no atom moved is rough, since it adds the gain by relaxing as found on the relaxation's coarser k-points.", "Relaxing moves the nearest atoms: 3 Pd by 0.13 to 1.52 Å inwards. The distances that shorten by 0.4 Å or more, to under 3.6 Å, are 2 Pd–Y from 3.73 to 3.04 Å, 2 Pd–Pd from 4.09 to 2.74 Å and 2 Pd–S from 4.09 to 3.36 Å.", "The final run's finer k-points raised the vacancy's energy by 0.09 eV, which is included. A learned potential (PET-OMat) gave DFT its first guess. It also pushed the atoms around this vacancy to look for other minima, and the lowest that it reached in that way led DFT to the form that counts. Such a search can miss a still lower one. Also relaxed: the same site from its first guess, 0.31 eV higher (its largest move is Pd's 0.16 Å). That comparison is only on the relaxation's coarser k-points."]}, "run_times": {"this_property": ["The learned potential PET-OMat, relaxations of a supercell with a vacancy (47 atoms, 1 defect position): 26 s on 16 vCPUs (Intel Xeon).", "r²SCAN relaxation in a fixed cell, 3 runs (18 k-points): from 22 s (47 atoms, 4 steps) to 35 s (48 atoms, 5 steps) on 16 vCPUs (AMD EPYC), summing to 89 s.", "r²SCAN single point, 5 runs (47 atoms): from 25 s (18 k-points, spin-polarised) to 2.2 min (144 k-points) on 16 vCPUs (AMD EPYC), summing to 4.7 min.", "r²SCAN single point, 3 runs: from 9 s (16 atoms, 54 k-points) to 63 s (47 atoms, 18 k-points) on 4 vCPUs (AMD EPYC), summing to 92 s.", "Together these used 1.9 vCPU-hours.", "Its runs, timed or not, include those on the perfect crystal, but not any shared ones behind its element's energy."]}}